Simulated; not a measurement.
{"formula": "MgZr2Fe", "space_group": "P4/mmm", "property": "magnetic ground state among collinear orders", "method": {"name": "r²SCAN", "program": "dft", "known_error": "On metals of V to Ni other than oxides and halides in our tests, it told rightly whether a magnet has a net moment or is an antiferromagnet in 82 of 96, made strong magnets' net moments 14% too large on average, and gave moments to 13 of 22 that have no magnetic order. Its competing phases and elements may have used any of our builds. Put on one zero, their energies agreed within 0.13 meV per atom in nine of ten, but about one magnetic run in fifty ended in another state."}, "notes": ["The moments are spins alone, and a site's is that within a sphere whose radius is about 0.4 of its atom's shortest bond.", "The polarisation is averaged over about 0.1 eV.", "Moments that are too large can reverse the polarisation's sign, as they do in iron.", "r²SCAN puts the magnetic metals Cr, Fe and Co too low in energy beside many of their compounds, so one that has been made can seem unstable, most of all where that element is among its competing phases.", "In our tests r²SCAN made most magnetic metals' net moments too large, a few by over half. A weak moment can be several times too large, and even a large one may not be real."], "caution": "Some of these results are doubtful; see the notes after them.", "values": {"magnetic_order": "ferrimagnetic", "kind_of_order_is_decided_in_this_method": true, "net_moment_μB_per_formula_unit": 0.31, "magnetisation_T": 0.047, "site_moments_μB": {"Mg": -0.04, "Zr": -0.44, "Fe": 1.98}, "spin_polarisation_at_fermi_level_percent": 0, "list_of_orders": [{"order": "parallel spins on Fe", "energy_meV_per_magnetic_atom": 0}, {"order": "spins opposed in none of the Fe–Fe pairs at 3.29 Å, none at 4.65 Å and half at 7.30 Å", "energy_meV_per_magnetic_atom": 9.2}, {"order": "spins opposed in none of the Fe–Fe pairs at 3.29 Å, none at 4.65 Å and all at 7.30 Å", "energy_meV_per_magnetic_atom": 16.4}, {"order": "spins opposed in half of the Fe–Fe pairs at 3.29 Å, all at 4.65 Å and all at 7.30 Å", "energy_meV_per_magnetic_atom": 153}, {"order": "spins opposed in all of the Fe–Fe pairs at 3.29 Å, none at 4.65 Å and none at 7.30 Å", "energy_meV_per_magnetic_atom": 252}]}, "structure": {"cell": {"a": 3.291, "c": 7.276}, "sites": [["Mg", "1a", 0, 0, 0], ["Zr", "2h", 0.5, 0.5, 0.2913], ["Fe", "1b", 0, 0, 0.5]], "relaxed_in": "r²SCAN", "starting_structure": "a calculated one from the Alexandria database"}, "ground_state": {"method": "r²SCAN", "program": "dft", "energy_above_hull_meV_per_atom": 106}, "notes_on_the_results": {"notes": ["By their coarse meshes of k-points, the list's energies can be several meV off.", "The sites' moments are largely cancelled by an opposed spin that is spread over the other atoms and between them.", "This is the lowest state found from 14 collinear starts. The list's distances and energies, per Fe, are from rougher runs with fewer k-points, on the structure relaxed from parallel spins. With the two compared states relaxed and with the full k-points, the best other state of short period whose large spins aren't parallel (spins opposed in none of the pairs at 3.29 Å, none at 4.65 Å and all at 7.30 Å) lies 13.8 meV per Fe higher. An order that turns over less often, as with two layers up and two down, or unevenly, as with one spin in four, lies closer to parallel spins, at +8.6 meV per Fe with the full k-points, but isn't counted as the best other state. The list leaves out further states, from +164 up."]}}